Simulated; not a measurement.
{"series": "Ions by the loss of X from Ti(OH)2X2, in the gas", "what_changes": "the ligand X", "about": "These values are gathered from the members' own records, and the series may have further members that aren't given here. A pair of members is compared in the methods that have both. The methods disagree on it if two put it in opposite orders, each by more than any stated margin, and it's otherwise too close to tell if one is within that margin. Signs are counted likewise. A percentage is null where the mean size is within the margin. Agreement between methods doesn't show that they're right.", "quantities": [{"quantity": "the threshold at 0 K of dissociative attachment, with the electron on what is lost, in eV", "methods_and_checks": ["A threshold is the least energy that an electron has to bring for the parts at rest, with no barrier or resonance calculated, and a negative one means that the step gives out energy. Single points in PySCF, in a triple-zeta basis with diffuse functions (quadruple zeta for CCSD(T)), on ωB97X-D3(BJ) structures, with a shared spin–orbit shift and, unless the value is vertical, zero-point energy. A member may never have been made. Each ion has the lowest form that any start reached. Other isomers weren't searched for, and may lie lower. Thresholds of attachment aren't checked against measurements."], "members": [{"member": "e⁻ + TiF2(OH)2 → TiF(OH)2 + F⁻ (X = F)", "ωB97M-V": 2.27, "PBE0-D3(BJ)": 2.42, "r²SCAN-D4": 2.75, "B2GP-PLYP-D3(BJ)": 2.39, "CCSD(T)": 2.45}, {"member": "e⁻ + TiCl2(OH)2 → TiCl(OH)2 + Cl⁻ (X = Cl)", "ωB97M-V": 0.28, "PBE0-D3(BJ)": 0.49, "r²SCAN-D4": 0.79, "B2GP-PLYP-D3(BJ)": 0.6, "CCSD(T)": 0.56}, {"member": "e⁻ + Ti(NMe2)2(OH)2 → Ti(NMe2)(OH)2 + NMe2⁻ (X = NMe2, dimethylamido)", "ωB97M-V": 2.45, "PBE0-D3(BJ)": 2.56, "r²SCAN-D4": 2.69, "B2GP-PLYP-D3(BJ)": 2.78}], "agreement": {"margin": 0.05, "all methods": {"on_each_member's_sign": {"agree": 3, "disagree": 0}, "on_each_pair's_order": {"agree": 2, "disagree": 1}}, "PBE0-D3(BJ) against ωB97M-V": {"on_each_member's_sign": {"agree": 3, "disagree": 0}, "on_each_pair's_order": {"agree": 3, "disagree": 0}, "mean_difference": 0.157, "mean_absolute_difference_as_percent_of_the_mean_size": 9.4, "mean_absolute_difference_in_changes_between_members_as_percent_of_their_mean_size": 4.6}, "r²SCAN-D4 against ωB97M-V": {"on_each_member's_sign": {"agree": 3, "disagree": 0}, "on_each_pair's_order": {"agree": 2, "disagree": 1}, "mean_difference": 0.41, "mean_absolute_difference_as_percent_of_the_mean_size": 24.6, "mean_absolute_difference_in_changes_between_members_as_percent_of_their_mean_size": 12.4}, "B2GP-PLYP-D3(BJ) against ωB97M-V": {"on_each_member's_sign": {"agree": 3, "disagree": 0}, "on_each_pair's_order": {"agree": 3, "disagree": 0}, "mean_difference": 0.257, "mean_absolute_difference_as_percent_of_the_mean_size": 15.4, "mean_absolute_difference_in_changes_between_members_as_percent_of_their_mean_size": 9.7}, "CCSD(T) against ωB97M-V": {"on_each_member's_sign": {"agree": 2, "disagree": 0}, "on_each_pair's_order": {"agree": 1, "disagree": 0}, "mean_difference": 0.23, "mean_absolute_difference_as_percent_of_the_mean_size": 18.0, "mean_absolute_difference_in_changes_between_members_as_percent_of_their_mean_size": 5.0}}}, {"quantity": "the threshold at 0 K of dissociative ionisation, in eV", "methods_and_checks": ["A threshold is the least energy that an electron has to bring for the parts at rest, with no barrier or resonance calculated, and a negative one means that the step gives out energy. Single points in PySCF, in a triple-zeta basis with diffuse functions (quadruple zeta for CCSD(T)), on ωB97X-D3(BJ) structures, with a shared spin–orbit shift and, unless the value is vertical, zero-point energy. A member may never have been made. Each ion has the lowest form that any start reached. Other isomers weren't searched for, and may lie lower. The check that follows covers only the members that are marked as within it. On 16 measured thresholds of dissociative ionisation (of halomethanes, three hydrides and three carbonyls), ωB97M-V is off by a mean of 0.25 eV (2.1%), which passes the limit of 3% that was set beforehand, as do its trends."], "members": [{"member": "e⁻ + TiF2(OH)2 → TiF(OH)2⁺ + F + 2 e⁻ (X = F)", "ωB97M-V": 13.67, "PBE0-D3(BJ)": 13.57, "r²SCAN-D4": 13.73, "B2GP-PLYP-D3(BJ)": 13.64, "CCSD(T)": 13.75}, {"member": "e⁻ + TiCl2(OH)2 → TiCl(OH)2⁺ + Cl + 2 e⁻ (X = Cl)", "ωB97M-V": 11.96, "PBE0-D3(BJ)": 11.96, "r²SCAN-D4": 12.04, "B2GP-PLYP-D3(BJ)": 11.96, "CCSD(T)": 12.02}, {"member": "e⁻ + Ti(NMe2)2(OH)2 → Ti(NMe2)(OH)2⁺ + NMe2 + 2 e⁻ (X = NMe2, dimethylamido)", "ωB97M-V": 9.57, "PBE0-D3(BJ)": 9.49, "r²SCAN-D4": 9.44, "B2GP-PLYP-D3(BJ)": 9.59}], "agreement": {"margin": 0.05, "all methods": {"on_each_member's_sign": {"agree": 3, "disagree": 0}, "on_each_pair's_order": {"agree": 3, "disagree": 0}}, "PBE0-D3(BJ) against ωB97M-V": {"on_each_member's_sign": {"agree": 3, "disagree": 0}, "on_each_pair's_order": {"agree": 3, "disagree": 0}, "mean_difference": -0.06, "mean_absolute_difference_as_percent_of_the_mean_size": 0.5, "mean_absolute_difference_in_changes_between_members_as_percent_of_their_mean_size": 2.4}, "r²SCAN-D4 against ωB97M-V": {"on_each_member's_sign": {"agree": 3, "disagree": 0}, "on_each_pair's_order": {"agree": 3, "disagree": 0}, "mean_difference": 0.00333, "mean_absolute_difference_as_percent_of_the_mean_size": 0.8, "mean_absolute_difference_in_changes_between_members_as_percent_of_their_mean_size": 5.1}, "B2GP-PLYP-D3(BJ) against ωB97M-V": {"on_each_member's_sign": {"agree": 3, "disagree": 0}, "on_each_pair's_order": {"agree": 3, "disagree": 0}, "mean_difference": -0.00333, "mean_absolute_difference_as_percent_of_the_mean_size": 0.1, "mean_absolute_difference_in_changes_between_members_as_percent_of_their_mean_size": 1.2}, "CCSD(T) against ωB97M-V": {"on_each_member's_sign": {"agree": 2, "disagree": 0}, "on_each_pair's_order": {"agree": 1, "disagree": 0}, "mean_difference": 0.07, "mean_absolute_difference_as_percent_of_the_mean_size": 0.5, "mean_absolute_difference_in_changes_between_members_as_percent_of_their_mean_size": 1.2}}}, {"quantity": "the threshold at 0 K of dissociative attachment, with the electron on what remains, in eV", "methods_and_checks": ["A threshold is the least energy that an electron has to bring for the parts at rest, with no barrier or resonance calculated, and a negative one means that the step gives out energy. Single points in PySCF, in a triple-zeta basis with diffuse functions (quadruple zeta for CCSD(T)), on ωB97X-D3(BJ) structures, with a shared spin–orbit shift and, unless the value is vertical, zero-point energy. A member may never have been made. Each ion has the lowest form that any start reached. Other isomers weren't searched for, and may lie lower. Thresholds of attachment aren't checked against measurements."], "members": [{"member": "e⁻ + TiF2(OH)2 → TiF(OH)2⁻ + F (X = F)", "note": "In the reference determinant of CCSD(T), TiF(OH)2⁻ is a mixture of spins (⟨S²⟩ is 0.47, against 0.00 for a pure singlet), which makes CCSD(T) less sure.", "ωB97M-V": 5.2, "PBE0-D3(BJ)": 5.34, "r²SCAN-D4": 5.69, "B2GP-PLYP-D3(BJ)": 5.41, "CCSD(T)": 5.38}, {"member": "e⁻ + TiCl2(OH)2 → TiCl(OH)2⁻ + Cl (X = Cl)", "note": "CCSD(T) is unsure, since its triples move it by 0.72 eV for this value. The singlet of TiCl(OH)2⁻ lies too close to its triplet to be sure of its spin.", "ωB97M-V": 3.19, "PBE0-D3(BJ)": 3.36, "r²SCAN-D4": 3.81, "B2GP-PLYP-D3(BJ)": 3.52, "CCSD(T)": 3.54}, {"member": "e⁻ + Ti(NMe2)2(OH)2 → Ti(NMe2)(OH)2⁻ + NMe2 (X = NMe2, dimethylamido)", "note": "The methods disagree on the spin of Ti(NMe2)(OH)2⁻: the triplet is lower in PBE0-D3(BJ), by up to 0.04 eV. The relaxed Ti(NMe2)(OH)2⁻ is taken as the singlet in every method.", "ωB97M-V": 2.87, "PBE0-D3(BJ)": 3.01, "r²SCAN-D4": 3.06, "B2GP-PLYP-D3(BJ)": 3.18}], "agreement": {"margin": 0.05, "all methods": {"on_each_member's_sign": {"agree": 3, "disagree": 0}, "on_each_pair's_order": {"agree": 3, "disagree": 0}}, "PBE0-D3(BJ) against ωB97M-V": {"on_each_member's_sign": {"agree": 3, "disagree": 0}, "on_each_pair's_order": {"agree": 3, "disagree": 0}, "mean_difference": 0.15, "mean_absolute_difference_as_percent_of_the_mean_size": 4.0, "mean_absolute_difference_in_changes_between_members_as_percent_of_their_mean_size": 1.3}, "r²SCAN-D4 against ωB97M-V": {"on_each_member's_sign": {"agree": 3, "disagree": 0}, "on_each_pair's_order": {"agree": 3, "disagree": 0}, "mean_difference": 0.433, "mean_absolute_difference_as_percent_of_the_mean_size": 11.5, "mean_absolute_difference_in_changes_between_members_as_percent_of_their_mean_size": 18.5}, "B2GP-PLYP-D3(BJ) against ωB97M-V": {"on_each_member's_sign": {"agree": 3, "disagree": 0}, "on_each_pair's_order": {"agree": 3, "disagree": 0}, "mean_difference": 0.283, "mean_absolute_difference_as_percent_of_the_mean_size": 7.5, "mean_absolute_difference_in_changes_between_members_as_percent_of_their_mean_size": 5.2}, "CCSD(T) against ωB97M-V": {"on_each_member's_sign": {"agree": 2, "disagree": 0}, "on_each_pair's_order": {"agree": 1, "disagree": 0}, "mean_difference": 0.265, "mean_absolute_difference_as_percent_of_the_mean_size": 6.3, "mean_absolute_difference_in_changes_between_members_as_percent_of_their_mean_size": 8.5}}}]}